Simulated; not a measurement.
{"formula": "La2AgAu3Ge4", "space_group": "P-4m2", "property": "relaxed structure and formation energy", "method": {"name": "r²SCAN", "program": "our DFT code", "known_error": "On alloys and other crystals with few anions or none in our tests, it missed measured formation enthalpies by 0.05 eV per atom and volumes by 1.5% on average. Its competing phases and elements may have used any of our builds. Put on one zero, their energies agreed within 0.13 meV per atom in nine of ten, but about one magnetic run in fifty ended in another state."}, "notes": ["A learned potential took the relaxation's first steps, and DFT finished it. No distortion of lower symmetry was looked for, except any that an order of spins or orbitals brings, so the crystal may be unstable against one.", "The values with spin–orbit coupling rest on a further run, with no atom moved. All the others leave it out. In our tests on six compounds, our DFT code and VASP differed by 0.01 eV per atom on average in the coupling's effect on the formation energy.", "The hull is built from a list of measured and predicted phases of these elements, in the same method. Most of those were relaxed by a learned potential and then loosely by DFT, which in a few left the potential's cell as it was.", "In our tests the cohesive energies of 22 transition metals missed by 0.4 eV per atom on average, and a compound carries its elements' errors in proportion.", "The states at the Fermi level are averaged over about 0.1 eV.", "A label such as Au1 counts that element's sites, in the structure's order.", "The formation energy is relative to double hcp La, fcc Ag, fcc Au and diamond Ge.", "Our list of phases has no other structure of this formula, so none was compared."], "structure": {"cell": {"a": 4.479, "c": 10.512}, "sites": [["La", "2g", 0, 0.5, 0.2511], ["Ag", "1a", 0, 0, 0], ["Au", "1b", 0.5, 0.5, 0], ["Au", "2g", 0, 0.5, 0.6266], ["Ge", "1c", 0.5, 0.5, 0.5], ["Ge", "1d", 0, 0, 0.5], ["Ge", "2g", 0, 0.5, 0.8658]], "relaxed_in": "r²SCAN", "before_relaxation": {"source": "a calculated one from the Alexandria database", "space_group": "P-4m2", "cell": {"a": 4.496, "c": 10.672}, "sites": [["La", "2g", 0, 0.5, 0.2499], ["Ag", "1a", 0, 0, 0], ["Au", "1b", 0.5, 0.5, 0], ["Au", "2g", 0, 0.5, 0.6297], ["Ge", "1c", 0.5, 0.5, 0.5], ["Ge", "1d", 0, 0, 0.5], ["Ge", "2g", 0, 0.5, 0.866]]}}, "values": {"formation_energy_eV_per_atom": -0.607, "energy_above_hull_meV_per_atom": 10, "cohesive_energy_eV_per_atom": 4.26, "band_gap_eV": 0.0, "states_at_fermi_level_per_eV_per_atom": 0.29, "unenhanced_sommerfeld_coefficient_mJ_per_K2_per_mol_of_atoms": 0.68, "density_g_per_cm3": 9.98, "volume_Å3_per_atom": 21.08, "magnetic_order": "none", "formation_energy_with_spin_orbit_eV_per_atom": -0.627, "band_gap_with_spin_orbit_eV": 0.0, "states_at_fermi_level_with_spin_orbit_per_eV_per_atom": 0.29, "dimensions_of_bonding": 3, "is_polar": false, "nearest_neighbours_Å": {"Au–Ge": 2.51, "Ag–Ge": 2.65, "La–Ge": 3.4}, "neighbours": {"La": "8 Ge (4 at 3.40 and 4 at 3.44 Å), 6 Au (4 at 3.42 and 2 at 3.46 Å) and 2 Ag at 3.46 Å [1 more Ge at 4.05 Å]", "Ag": "4 Ge at 2.65 Å, 4 Au at 3.17 Å and 4 La at 3.46 Å", "Au1": "4 Ge at 2.65 Å, 4 Ag at 3.17 Å and 4 La at 3.46 Å", "Au2": "5 Ge (1 at 2.51 and 4 at 2.60 Å) and 4 La at 3.42 Å", "Ge1 and Ge2": "4 Au at 2.60 Å, 4 Ge at 3.17 Å and 4 La at 3.44 Å", "Ge3": "3 Au (1 at 2.51 and 2 at 2.65 Å), 2 Ag at 2.65 Å and 4 La at 3.40 Å [1 more La at 4.05 Å]"}, "lowest_mixture_of_other_formulas": [{"formula": "La3Au4Ge4", "space_group": "C2/m", "share_of_atoms": 0.619, "formation_energy_eV_per_atom": -0.829, "structure_is_from": "Alexandria"}, {"formula": "LaAu2Ge2", "space_group": "I4/mmm", "share_of_atoms": 0.156, "formation_energy_eV_per_atom": -0.643, "structure_is_by_analogy": true}, {"formula": "Ag8Au", "space_group": "I4/mmm", "share_of_atoms": 0.113, "formation_energy_eV_per_atom": -0.03, "structure_is_from": "Alexandria"}, {"formula": "Ge", "share_of_atoms": 0.113}], "energy_above_that_mixture_meV_per_atom": 10}, "notes_on_the_results": {"notes": ["No lower state came from starting with parallel or opposed spins."]}, "run_times": {"relaxation_and_ground_state": ["The learned potential PET-MAD, first guess at the structure, which DFT may not use (10 atoms): 15 s on 4 vCPUs (AMD EPYC).", "Our DFT code, r²SCAN single point, 9 runs: from 10 s (10 atoms, 144 k-points, light settings) to 43 s (20 atoms, 72 k-points, spin-polarised, light settings) on 4 vCPUs (AMD EPYC), summing to 3.9 min.", "Our DFT code, r²SCAN single point, 2 runs (20 atoms, 72 k-points, spin-polarised, light settings): 16 to 20 s each on 16 vCPUs (AMD EPYC).", "Our DFT code, r²SCAN relaxation, 2 runs (10 atoms, 4 steps): 11 s (196 k-points) and 16 s (432 k-points) on 16 vCPUs (AMD EPYC).", "Our DFT code, r²SCAN single point with band energies (10 atoms, 216 k-points, bands at 121 k-points): 14 s on 16 vCPUs (AMD EPYC).", "Our DFT code, r²SCAN single point with density of states (10 atoms, 147 k-points, 1,176-point k-mesh for the density of states): 14 s on 16 vCPUs (AMD EPYC).", "Our DFT code, r²SCAN+SOC single point with density of states (10 atoms, 147 k-points, 1,176-point k-mesh for the density of states): 44 s on 16 vCPUs (AMD EPYC).", "Together these used 53 vCPU-minutes."]}}